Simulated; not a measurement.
{"title": "Selective deposition: binding and first reactions of Hf(MeCp)₂Me(OMe) [methoxo(methyl)bis(methylcyclopentadienyl)hafnium] on Cu₂O(100) with 5.6 bridging OH per nm² (a model of copper's native oxide)", "notation": "A star marks what is bound to the surface. MeCp is methylcyclopentadienyl, Me is methyl and OMe is methoxo.", "series": [{"series": "Selective deposition: Hf(MeCp)₂Me(OMe) [methoxo(methyl)bis(methylcyclopentadienyl)hafnium] on each surface", "what_changes": "the surface"}, {"series": "Selective deposition: each precursor on Cu₂O(100) with 5.6 bridging OH per nm² (a model of copper's native oxide)", "what_changes": "the precursor"}], "method": {"slab": "The slab was cut from the bulk crystal, with 4 planes of Cu, and an H on each outer O of both sides, so that every Cu is Cu(I) with two bonds. The whole slab was relaxed, and its lower half then held. Three anneals of 1.5 ps from 550 K in r²SCAN+rVV10 found no lower form. For this record DFT relaxed all but the 56 held atoms of the slab's 120 (Cu₆₄H₁₆O₄₀), in a periodic cell of 11.96 by 11.96 Å at 90° (1.43 nm²) that is 32.5 Å high.", "dft": "Plane-wave PAW DFT, with a cutoff of 540 eV (around which the plane waves fade out), the Γ point alone, Gaussian smearing of 0.01 eV and a dipole correction. Each gas is one molecule in a box, at the same cutoff. Structures were converged on r²SCAN+rVV10's own forces, to 0.03 eV/Å unless a doubt says otherwise, by our optimiser, in which a learned potential only chooses the next point. Each energy is then a single point with a search for lower electronic states, magnetic ones included. The values in HSE06-D3(BJ), optB88-vdW and rev-vdW-DF2 are such single points on r²SCAN+rVV10's structures, and not those methods' own minima or saddles. ωB97M-V was run only where r²SCAN+rVV10 gives the slab a gap of over 1.2 eV in all the states concerned.", "search_for_poses": "Poses of the whole molecule were proposed by the learned potential PET-MAD-S 1.6.0 and another learned potential, from 240 starts and by brief heating. DFT relaxed 7 of the lowest. The bound state is the lowest that stayed whole, of those and of the reactions' own starts, and a lower one may exist.", "search_for_reactions": "The sorts of reaction were chosen by rule, from the molecule's groups and the face's sites. Each was searched with the potential PET-MAD (PET-MAD-S 1.6, learned from r²SCAN without spin), with D3(BJ) added, from many docked starts at a few sites of each kind and from the lowest poses, by climbing from half-made bonds and by driving them. A second search with a learned potential proposed further paths. DFT followed the likeliest paths of the likeliest sorts, going by their tops and by how firmly their products are held. A product is its own path's, and a lower one may lie at another site. A saddle has a negative curvature in DFT, and was followed down on both sides. No barrier was searched for between the gas, the bound state and a path's own start. A lower path, or another reaction altogether, may exist.", "warnings": "The optimiser's points go through the program's interface for dynamics, which can warn of a trajectory's energy whenever the search jumps to an unrelated structure. A real change of electronic state at a given structure shows against its single point, and is then listed as a doubt.", "states": "All of these are r²SCAN+rVV10's, unless a key names another method. An atom's number is its place in the cell, and a bonded neighbour is any atom within about 1.3 times the sum of the covalent radii, which at a saddle can be a mere contact. Energies count from the surface before the step, with any arriving gas far away. An imaginary wavenumber is from DFT's curvature along a direction that the optimiser's model gave, so its size is a lower limit. A slab's gap and edges are those of the whole thin slab at its k-points, surface states and underside included, so they aren't the material's own. Where a molecule has no bound empty level, its LUMO is a state of its box. The dipole is the whole cell's, and is positive where its positive end is on top. Lists of vibrations hold the other atoms still, and so can give a smaller imaginary one. Positions are those of the molecule and the atoms that hold it, with the vacuum along +z."}, "known_errors": ["This method's transition states missed our check against measurements: r²SCAN+rVV10 put 18 of 19, mostly of small molecules on silicon and metals, lower against the gas than experiments do, and was off by 0.38 eV on average (76% of their mean size, or 3.7 decades in a rate at 250 °C), and rev-vdW-DF2 by 0.30 eV (59%). A second check judged r²SCAN+rVV10's mean errors by pass marks that we fixed beforehand. Its measurements are mostly of small molecules, and its desorptions mostly of weakly bound ones, near 200 K. The 55 free-energy barriers to desorption from metals were 22% off, mostly too high, which passes, but is no better than guessing one value for all (rev-vdW-DF2 was 30% off, mostly too low, and misses). Without Au and Ag r²SCAN+rVV10's error is 32%, which would miss. The 31 on bare oxides and graphite were 18% off, which passes (rev-vdW-DF2 was 29% off, and misses). The 20 prefactors of desorption were 1.5 decades off, mostly too high, which only just passes, but is no better than guessing one value for all. The 16 free-energy barriers to a first reaction on metals were 26% off, mostly too low, which misses (rev-vdW-DF2 was 26% off, mostly too low, and misses). The 14 free-energy barriers to a layer's decomposition on metals were 51% off, mostly too high, which misses, and is no better than guessing one value for all (rev-vdW-DF2 was 50% off, and misses). The worst was four times too high, in a perfect layer that left its fragments no free site, and 3 more layers gave no value. The 10 chances that a precursor reacts at a collision were 4.2 decades off, too high in 8, which misses, and is no better than guessing one value for all (rev-vdW-DF2 was 4.0 decades off, too high in 8, and misses). About half of those references are our estimates from the dose that saturates a face, whereas the calculation is for its best site. The 12 chances that H₂ or CH₄ reacts at a collision with a metal were 1.6 decades off, too high in 12, which passes (rev-vdW-DF2 was 1.0 decades off, too high in 10, and passes). The 43 full layers' densities were 27% off, which misses. On metals the outcome was right for 42 of 43 molecules that react on heating, and 18 of 27 that leave whole, which misses. Another 5 of its slowest cases hadn't ended. No rate was checked for a precursor of Mo, Ru or Hf, on a native oxide, or for any precursor on a layer.", "In r²SCAN+rVV10, 39 bound states moved by 0.02 eV on average (1% of the binding), and by 0.2 eV at most. The tops of 34 fastest reactions moved by 0.11 eV (11% of the barrier): four were lower by 0.1 to 0.5 eV, and three were higher, the worst by 0.8 and 1.2 eV. Once a slower reaction's top fell by 0.5 eV, which made it the fastest. Both searches share their potentials and their rules for sites, so they can miss the same path.", "Outside the rates, energies are electronic ones, extrapolated to no smearing, with no zero-point, thermal or entropy terms and no spin–orbit coupling. They hold for this slab and coverage, and the slab's size wasn't varied for this case.", "The face is one ideal slab, without steps, defects or impurities other than any that its description names, and it carries one such molecule in each cell.", "These are calculated steps on ideal slabs, and no forecast of whether or where a film grows, even where the methods agree. A rule that we built on such steps called 22 of 50 published cases of selective deposition rightly (44%), where always saying “no selectivity” gets 25."], "doubts": ["A real native oxide is disordered, can have Cu(II) at its top, and has the metal beneath it. This slab has none of those, and no Cu that lacks a bond."], "binding": {"value": {"quantity": "adsorption energy, which is negative where it binds. With its sign turned it's the barrier to desorption, if none lies in the way of adsorption", "eV": {"r²SCAN+rVV10": -1.23, "HSE06-D3(BJ)": -1.33, "optB88-vdW": -1.24, "rev-vdW-DF2": -0.93}, "agreement": "The slab's 4 methods with dispersion agree on the sign, and span 0.40 eV, or 33% of r²SCAN+rVV10's value."}, "relaxed_poses_above_the_lowest_in_r²SCAN+rVV10_eV": "0.00, 0.01, 0.02, 0.05, 0.06, 0.28, 0.32. These are the relaxations' own energies, before any search for a lower magnetic state.", "held_by": "2 hydrogen bonds between its O and the face's H", "shortest_distances_Å": {"its O to the face's H": 2.03}, "states": {"the surface alone": {"bonded_neighbours_Å": {"H117": "O101 0.97", "H118": "O102 0.97"}, "bader_charges_e": {"H117": 0.57, "H118": 0.57}, "gap_eV": {"r²SCAN+rVV10": 1.15, "HSE06-D3(BJ)": 2.39}, "band_edges_from_the_vacuum_eV": {"r²SCAN+rVV10": {"highest_filled": -4.16, "lowest_empty": -3.0}, "HSE06-D3(BJ)": {"highest_filled": -4.9, "lowest_empty": -2.51}}, "dipole_e_Å": 0.01}, "the free molecule": {"bonded_neighbours_Å": {"Hf121": "O153 1.93, 11 C at 2.26 to 2.56", "C148": "H150 1.09, H151 1.09, H149 1.10, Hf121 2.26", "O153": "C152 1.39, Hf121 1.93"}, "bader_charges_e": {"Hf121": 2.27, "C148": -0.44, "O153": -1.24}, "homo_lumo_gap_eV": {"r²SCAN+rVV10": 4.4, "HSE06-D3(BJ)": 5.19}}, "the bound molecule": {"bonded_neighbours_Å": {"H117": "O101 0.97", "H118": "O102 0.97", "Hf121": "O153 1.97, 11 C at 2.24 to 2.59", "C148": "H151 1.10, H149 1.10, H150 1.10, Hf121 2.24", "O153": "C152 1.41, Hf121 1.97"}, "bader_charges_e": {"H117": 0.58, "H118": 0.6, "Hf121": 2.27, "C148": -0.49, "O153": -1.24, "sum over the atoms from the gas": 0.01}, "gap_eV": {"r²SCAN+rVV10": 1.15, "HSE06-D3(BJ)": 2.4}, "dipole_e_Å": 0.47}}, "vibrations": {"method": "r²SCAN+rVV10, harmonic, with imaginary wavenumbers written as negative", "moving_atoms": "C14H22HfO", "zero_point_energy_less_the_reactants_eV": 0.04, "wavenumbers_per_cm": [3543, 3516, 3233, 3231, 3217, 3211, 3201, 3200, 3196, 3180, 3108, 3094, 3078, 3070, 3066, 3052, 3044, 3026, 3015, 3004, 2964, 2957, 1522, 1520, 1497, 1495, 1494, 1483, 1480, 1473, 1468, 1439, 1435, 1432, 1431, 1423, 1416, 1404, 1395, 1379, 1375, 1263, 1260, 1256, 1252, 1175, 1162, 1139, 1097, 1089, 1087, 1067, 1066, 1052, 1048, 1046, 1044, 996, 994, 955, 949, 915, 909, 880, 872, 870, 867, 852, 830, 817, 805, 800, 792, 710, 664, 645, 645, 633, 631, 628, 626, 624, 602, 494, 455, 357, 346, 337, 332, 305, 290, 286, 266, 260, 237, 233, 209, 199, 182, 176, 169, 169, 139, 132, 125, 93, 77, 67, 56, 46, 42, 32, 28, 17]}, "positions_Å": "O101 -3.26 5.92 15.01; O102 0.05 8.92 15.01; H117 -2.49 5.92 15.61; H118 0.82 8.76 15.58; Hf121 0.80 7.03 18.26; C122 2.26 5.90 19.93; C123 2.90 5.61 18.70; C124 4.26 6.04 18.27; C125 2.01 4.80 17.96; C126 0.86 4.55 18.74; C127 1.01 5.22 19.97; H128 2.69 6.50 20.72; H129 4.59 6.93 18.81; H130 4.31 6.23 17.20; H131 4.98 5.24 18.49; H132 2.19 4.44 16.95; H133 0.01 3.96 18.44; H134 0.31 5.23 20.78; C135 0.07 9.45 18.42; C136 -1.14 8.73 18.46; C137 -2.29 8.87 17.51; C138 -1.12 7.94 19.65; C139 0.08 8.21 20.34; C140 0.83 9.13 19.57; H141 0.36 10.12 17.62; H142 -2.92 9.71 17.82; H143 -2.90 7.97 17.48; H144 -1.93 9.08 16.50; H145 -1.90 7.27 19.96; H146 0.39 7.78 21.28; H147 1.81 9.53 19.82; C148 -0.74 6.19 16.86; H149 -0.34 5.37 16.26; H150 -1.62 5.82 17.40; H151 -1.04 7.01 16.20; C152 3.01 8.83 16.83; O153 2.02 7.82 16.93; H154 2.56 9.81 16.62; H155 3.72 8.59 16.03; H156 3.58 8.91 17.77"}, "reactions": [{"sort": "exchange of its OMe with the face's O–H", "equation": "O–H* + Hf(MeCp)₂Me(OMe) → O–Hf(MeCp)₂Me* + MeOH", "reacting_bonds": {"where_the_path's_search_began": "at an OH bonded to two Cu, with that group's own hydrogen", "bonds_to_form": ["H118–O153", "Hf121–O102"], "bonds_to_break": ["O102–H118"], "bonds_free_to_break_or_stay": ["Hf121–O153"]}, "outcome": "One saddle was found on the path.", "values": [{"quantity": "barrier, from the bound molecule to the highest saddle", "eV": {"r²SCAN+rVV10": 0.58, "HSE06-D3(BJ)": 0.69, "optB88-vdW": 0.7, "rev-vdW-DF2": 0.7}, "agreement": "The slab's 4 methods with dispersion span 0.12 eV, or 21% of r²SCAN+rVV10's value."}, {"quantity": "energy of the highest saddle, from the reactants apart", "eV": {"r²SCAN+rVV10": -0.64, "HSE06-D3(BJ)": -0.64, "optB88-vdW": -0.53, "rev-vdW-DF2": -0.23}, "agreement": "The slab's 4 methods with dispersion agree on the sign, and span 0.41 eV, or 64% of r²SCAN+rVV10's value."}, {"quantity": "reaction energy with all the products on the surface, from the reactants apart", "eV": {"r²SCAN+rVV10": -0.99, "HSE06-D3(BJ)": -0.93, "optB88-vdW": -0.83, "rev-vdW-DF2": -0.49}, "agreement": "The slab's 4 methods with dispersion agree on the sign, and span 0.50 eV, or 51% of r²SCAN+rVV10's value."}, {"quantity": "reaction energy with the by-product in the gas, from the reactants apart", "eV": {"r²SCAN+rVV10": -0.63, "HSE06-D3(BJ)": -0.68, "optB88-vdW": -0.45, "rev-vdW-DF2": -0.21}, "agreement": "The slab's 4 methods with dispersion agree on the sign, and span 0.47 eV, or 75% of r²SCAN+rVV10's value."}, {"quantity": "desorption energy of the by-product, which includes the surface's relaxation afterwards, with no barrier searched for", "eV": {"r²SCAN+rVV10": 0.36, "HSE06-D3(BJ)": 0.25, "optB88-vdW": 0.38, "rev-vdW-DF2": 0.28}, "agreement": "The slab's 4 methods with dispersion agree on the sign, and span 0.13 eV, or 36% of r²SCAN+rVV10's value."}], "notes": ["Where two minima follow each other on the path, the saddle between them wasn't located. They can differ in conformation or in bonding."], "states": [{"state": "the path's start", "is": "a minimum", "energy_eV": -1.12, "lengths_Å": {"H118–O153": 1.86, "Hf121–O102": 3.93, "O102–H118": 0.98, "Hf121–O153": 1.96}, "bonded_neighbours_Å": {"O102": "H118 0.98, Cu86 1.83, Cu94 1.83", "H118": "O102 0.98", "Hf121": "O153 1.96, 11 C at 2.26 to 2.56", "O153": "C152 1.40, Hf121 1.96"}, "bader_charges_e": {"O102": -1.2, "H118": 0.61, "Hf121": 2.27, "O153": -1.24, "sum over the atoms from the gas": 0.01}, "gap_eV": {"r²SCAN+rVV10": 1.15, "HSE06-D3(BJ)": 2.4}, "dipole_e_Å": 0.41}, {"state": "intermediate 1", "is": "a minimum", "energy_eV": -0.78, "lengths_Å": {"H118–O153": 1.6, "Hf121–O102": 2.47, "O102–H118": 1.0, "Hf121–O153": 2.08}}, {"state": "the saddle", "is": "a saddle", "energy_eV": -0.64, "lengths_Å": {"H118–O153": 1.17, "Hf121–O102": 2.28, "O102–H118": 1.24, "Hf121–O153": 2.2}, "angles_deg": {"O102–H118–O153": 140, "Hf121–O153–H118": 82, "H118–O102–Hf121": 77, "O153–Hf121–O102": 60}, "imaginary_wavenumber_per_cm": 724, "bonded_neighbours_Å": {"O102": "H118 1.24, Cu86 1.85, Cu94 1.86, Hf121 2.28", "H118": "O153 1.17, O102 1.24", "Hf121": "O153 2.20, O102 2.28, 11 C at 2.30 to 2.63", "O153": "H118 1.17, C152 1.41, Hf121 2.20"}, "bader_charges_e": {"O102": -1.22, "H118": 0.62, "Hf121": 2.29, "O153": -1.25}, "gap_eV": {"r²SCAN+rVV10": 1.15, "HSE06-D3(BJ)": 2.39}, "dipole_e_Å": 0.29}, {"state": "the path's end", "is": "a minimum", "energy_eV": -0.99, "lengths_Å": {"H118–O153": 0.98, "Hf121–O102": 2.02, "O102–H118": 2.62, "Hf121–O153": 2.64}, "bonded_neighbours_Å": {"O102": "Cu86 1.83, Cu94 1.86, Hf121 2.02", "H118": "O153 0.98", "Hf121": "O102 2.02, O153 2.64, 11 C at 2.30 to 2.61", "O153": "H118 0.98, C152 1.42, Hf121 2.64"}, "bader_charges_e": {"O102": -1.21, "H118": 0.62, "Hf121": 2.31, "O153": -1.2}, "gap_eV": {"r²SCAN+rVV10": 1.15, "HSE06-D3(BJ)": 2.38}, "dipole_e_Å": 0.24}, {"state": "the surface after the step", "is": "a minimum", "lengths_Å": {"Hf121–O102": 1.98}, "bonded_neighbours_Å": {"O102": "Cu86 1.85, Cu94 1.85, Hf121 1.98", "Hf121": "O102 1.98, 11 C at 2.27 to 2.56"}, "bader_charges_e": {"O102": -1.21, "Hf121": 2.26}, "gap_eV": {"r²SCAN+rVV10": 1.15, "HSE06-D3(BJ)": 2.39}, "band_edges_from_the_vacuum_eV": {"r²SCAN+rVV10": {"highest_filled": -3.84, "lowest_empty": -2.69}, "HSE06-D3(BJ)": {"highest_filled": -4.6, "lowest_empty": -2.21}}, "dipole_e_Å": 0.27}, {"state": "the leaving gas", "is": "a molecule of CH₄O", "lengths_Å": {"H118–O153": 0.96}, "bonded_neighbours_Å": {"H118": "O153 0.96", "O153": "H118 0.96, C152 1.42"}, "bader_charges_e": {"H118": 0.56, "O153": -1.11}, "homo_lumo_gap_eV": {"r²SCAN+rVV10": 6.42, "HSE06-D3(BJ)": 7.07}}], "vibrations_at_its_top": {"method": "r²SCAN+rVV10, harmonic, with imaginary wavenumbers written as negative", "moving_atoms": "C14H21HfO2", "zero_point_energy_less_the_reactants_eV": -0.03, "wavenumbers_per_cm": [3241, 3236, 3225, 3221, 3217, 3210, 3205, 3198, 3115, 3083, 3081, 3058, 3053, 3048, 3026, 3018, 3006, 2985, 2981, 2924, 1806, 1527, 1525, 1505, 1499, 1492, 1480, 1476, 1474, 1465, 1447, 1441, 1436, 1433, 1426, 1423, 1397, 1390, 1380, 1377, 1274, 1260, 1258, 1251, 1197, 1181, 1143, 1127, 1108, 1095, 1090, 1084, 1064, 1061, 1047, 1044, 1040, 990, 988, 953, 950, 918, 915, 880, 872, 870, 854, 827, 820, 811, 801, 711, 679, 674, 646, 644, 630, 629, 619, 616, 485, 460, 390, 384, 357, 354, 343, 341, 333, 298, 285, 282, 272, 269, 258, 242, 224, 211, 202, 185, 167, 158, 150, 146, 121, 114, 85, 76, 68, 62, 43, 31, 28, -735]}, "positions_Å": {"the saddle": "Cu86 0.21 10.33 14.03; Cu94 0.33 7.68 14.03; O102 0.56 9.02 15.29; H118 1.64 9.25 15.84; Hf121 0.12 8.54 17.48; C122 1.03 6.95 19.23; C123 1.80 6.62 18.10; C124 3.28 6.70 18.00; C125 0.90 6.13 17.11; C126 -0.39 6.08 17.67; C127 -0.33 6.60 18.98; H128 1.43 7.34 20.15; H129 3.60 7.26 17.13; H130 3.70 5.69 17.92; H131 3.71 7.16 18.89; H132 1.19 5.81 16.12; H133 -1.27 5.70 17.18; H134 -1.15 6.70 19.66; C135 0.55 10.46 19.06; C136 -0.09 11.07 17.94; C137 0.50 12.10 17.03; C138 -1.40 10.55 17.89; C139 -1.58 9.65 18.96; C140 -0.38 9.62 19.70; H141 1.56 10.65 19.38; H142 1.27 12.68 17.54; H143 -0.27 12.80 16.70; H144 0.97 11.67 16.14; H145 -2.15 10.81 17.16; H146 -2.48 9.10 19.18; H147 -0.20 9.04 20.59; C148 -1.82 8.12 16.32; H149 -2.15 9.01 15.78; H150 -1.61 7.35 15.57; H151 -2.65 7.77 16.95; C152 3.25 9.90 17.36; O153 2.14 9.17 16.89; H154 3.03 10.97 17.42; H155 4.11 9.75 16.70; H156 3.52 9.54 18.36", "the surface after the step": "Cu86 0.38 10.23 14.06; Cu94 0.38 7.64 14.05; O102 0.64 8.93 15.35; Hf121 0.01 8.41 17.16; C122 1.67 9.21 18.83; C123 2.45 8.61 17.81; C124 3.42 9.30 16.92; C125 2.14 7.23 17.80; C126 1.22 6.97 18.85; C127 0.95 8.18 19.50; H128 1.69 10.25 19.10; H129 3.49 8.82 15.95; H130 4.42 9.29 17.36; H131 3.13 10.34 16.76; H132 2.51 6.51 17.08; H133 0.79 6.01 19.09; H134 0.27 8.32 20.33; C135 -1.38 10.00 18.58; C136 -1.33 10.54 17.27; C137 -0.69 11.83 16.86; C138 -2.05 9.64 16.44; C139 -2.52 8.57 17.22; C140 -2.10 8.79 18.55; H141 -0.93 10.45 19.45; H142 0.31 11.95 17.29; H143 -1.28 12.69 17.18; H144 -0.58 11.88 15.77; H145 -2.13 9.71 15.36; H146 -3.10 7.72 16.87; H147 -2.29 8.14 19.40; C148 -0.66 6.30 16.64; H149 -1.18 6.32 15.68; H150 0.18 5.62 16.51; H151 -1.33 5.85 17.39"}}, {"sort": "exchange of its Me with the face's O–H", "equation": "O–H* + Hf(MeCp)₂Me(OMe) → O–Hf(MeCp)₂(OMe)* + CH₄", "reacting_bonds": {"where_the_path's_search_began": "at an OH bonded to two Cu, with that group's own hydrogen", "bonds_to_form": ["H118–C148", "Hf121–O102"], "bonds_to_break": ["O102–H118", "Hf121–C148"]}, "outcome": "One saddle was found on the path.", "values": [{"quantity": "barrier, from the bound molecule to the highest saddle", "eV": {"r²SCAN+rVV10": 0.86, "HSE06-D3(BJ)": 0.96, "optB88-vdW": 0.99, "rev-vdW-DF2": 0.99}, "agreement": "The slab's 4 methods with dispersion span 0.13 eV, or 15% of r²SCAN+rVV10's value."}, {"quantity": "energy of the highest saddle, from the reactants apart", "eV": {"r²SCAN+rVV10": -0.37, "HSE06-D3(BJ)": -0.37, "optB88-vdW": -0.25, "rev-vdW-DF2": 0.06}, "agreement": "The slab's 4 methods with dispersion disagree on the sign, and span 0.43 eV, or 116% of r²SCAN+rVV10's value."}, {"quantity": "reaction energy with all the products on the surface, from the reactants apart", "eV": {"r²SCAN+rVV10": -2.7, "HSE06-D3(BJ)": -2.69, "optB88-vdW": -2.62, "rev-vdW-DF2": -2.24}, "agreement": "The slab's 4 methods with dispersion agree on the sign, and span 0.46 eV, or 17% of r²SCAN+rVV10's value."}, {"quantity": "reaction energy with the by-product in the gas, from the reactants apart", "eV": {"r²SCAN+rVV10": -2.48, "HSE06-D3(BJ)": -2.45, "optB88-vdW": -2.35, "rev-vdW-DF2": -2.04}, "agreement": "The slab's 4 methods with dispersion agree on the sign, and span 0.44 eV, or 18% of r²SCAN+rVV10's value."}, {"quantity": "desorption energy of the by-product, which includes the surface's relaxation afterwards, with no barrier searched for", "eV": {"r²SCAN+rVV10": 0.22, "HSE06-D3(BJ)": 0.24, "optB88-vdW": 0.27, "rev-vdW-DF2": 0.19}, "agreement": "The slab's 4 methods with dispersion agree on the sign, and span 0.08 eV, or 36% of r²SCAN+rVV10's value."}], "states": [{"state": "the saddle", "is": "a saddle", "energy_eV": -0.37, "lengths_Å": {"H118–C148": 1.53, "Hf121–O102": 2.27, "O102–H118": 1.09, "Hf121–C148": 2.64}, "angles_deg": {"O102–H118–C148": 168, "Hf121–C148–H118": 56, "H118–O102–Hf121": 72, "C148–Hf121–O102": 64}, "imaginary_wavenumber_per_cm": 337, "bonded_neighbours_Å": {"O102": "H118 1.09, Cu94 1.86, Cu86 1.88, Hf121 2.27", "H118": "O102 1.09, Hf121 2.19", "Hf121": "O153 1.99, O102 2.27, H118 2.19, 11 C at 2.45 to 2.64", "C148": "H151 1.09, H149 1.10, H150 1.10, Hf121 2.64"}, "bader_charges_e": {"O102": -1.23, "H118": 0.51, "Hf121": 2.35, "C148": -0.45}, "gap_eV": {"r²SCAN+rVV10": 1.14, "HSE06-D3(BJ)": 2.38}, "dipole_e_Å": 0.38}, {"state": "the path's end", "is": "a minimum", "energy_eV": -2.7, "lengths_Å": {"H118–C148": 1.09, "Hf121–O102": 1.98, "O102–H118": 4.34, "Hf121–C148": 5.13}, "bonded_neighbours_Å": {"O102": "Cu86 1.84, Cu94 1.87, Hf121 1.98", "H118": "C148 1.09", "Hf121": "O102 1.98, O153 1.99, 10 C at 2.50 to 2.62", "C148": "H149 1.09, H151 1.09, H150 1.09, H118 1.09"}, "bader_charges_e": {"O102": -1.22, "H118": 0.0, "Hf121": 2.38, "C148": -0.01}, "gap_eV": {"r²SCAN+rVV10": 1.15, "HSE06-D3(BJ)": 2.39}, "dipole_e_Å": 0.37}, {"state": "the surface after the step", "is": "a minimum", "lengths_Å": {"Hf121–O102": 1.98}, "bonded_neighbours_Å": {"O102": "Cu86 1.84, Cu94 1.87, Hf121 1.98", "Hf121": "O102 1.98, O153 1.99, 10 C at 2.50 to 2.63"}, "bader_charges_e": {"O102": -1.22, "Hf121": 2.38}, "gap_eV": {"r²SCAN+rVV10": 1.15, "HSE06-D3(BJ)": 2.39}, "band_edges_from_the_vacuum_eV": {"r²SCAN+rVV10": {"highest_filled": -3.71, "lowest_empty": -2.56}, "HSE06-D3(BJ)": {"highest_filled": -4.45, "lowest_empty": -2.06}}, "dipole_e_Å": 0.37}]}, {"sort": "scission of its Hf–Me bond", "equation": "Hf(MeCp)₂Me(OMe) → Hf(MeCp)₂(OMe)* + Me*", "reacting_bonds": {"where_the_path's_search_began": "with the molecule's Hf brought to an OH bonded to two Cu, and its C to a Cu atom bonded to two O, across the bond between those", "bonds_to_form": ["Hf121–O102", "C148–Cu86"], "bonds_to_break": ["Hf121–C148"], "bonds_free_to_break_or_stay": ["O102–Cu86"]}, "outcome": "One saddle was found on the path.", "values": [{"quantity": "barrier, from the bound molecule to the highest saddle", "eV": {"r²SCAN+rVV10": 1.08, "HSE06-D3(BJ)": 1.12, "optB88-vdW": 1.22, "rev-vdW-DF2": 1.23}, "agreement": "The slab's 4 methods with dispersion span 0.15 eV, or 14% of r²SCAN+rVV10's value."}, {"quantity": "energy of the highest saddle, from the reactants apart", "eV": {"r²SCAN+rVV10": -0.14, "HSE06-D3(BJ)": -0.21, "optB88-vdW": -0.02, "rev-vdW-DF2": 0.3}, "agreement": "The slab's 4 methods with dispersion disagree on the sign, and span 0.51 eV, or 364% of r²SCAN+rVV10's value."}, {"quantity": "reaction energy with all the products on the surface, from the reactants apart", "eV": {"r²SCAN+rVV10": -1.49, "HSE06-D3(BJ)": -1.52, "optB88-vdW": -1.5, "rev-vdW-DF2": -1.17}, "agreement": "The slab's 4 methods with dispersion agree on the sign, and span 0.35 eV, or 23% of r²SCAN+rVV10's value."}], "states": [{"state": "the saddle", "is": "a saddle", "energy_eV": -0.14, "lengths_Å": {"Hf121–O102": 2.31, "C148–Cu86": 2.12, "Hf121–C148": 2.47, "O102–Cu86": 2.13}, "angles_deg": {"C148–Hf121–O102": 71, "Cu86–O102–Hf121": 97, "Hf121–C148–Cu86": 92, "O102–Cu86–C148": 82}, "imaginary_wavenumber_per_cm": 47, "bonded_neighbours_Å": {"Cu86": "H150 1.81, O75 1.93, O102 2.13, C148 2.12, Cu95 2.78", "O102": "H118 0.97, Cu94 1.86, Cu86 2.13, Hf121 2.31", "Hf121": "O153 2.08, O102 2.31, 11 C at 2.45 to 2.66", "C148": "H151 1.09, H149 1.10, H150 1.14, Cu86 2.12, Hf121 2.47"}, "bader_charges_e": {"Cu86": 0.63, "O102": -1.23, "Hf121": 2.34, "C148": -0.51, "sum over the atoms from the gas": 0.02}, "gap_eV": {"r²SCAN+rVV10": 1.14, "HSE06-D3(BJ)": 2.38}, "dipole_e_Å": 0.31, "other_bonds_since_the_reactants": "Cu86–H150 formed"}, {"state": "the path's end", "is": "a minimum", "energy_eV": -1.49, "lengths_Å": {"Hf121–O102": 2.06, "C148–Cu86": 1.89, "Hf121–C148": 4.06, "O102–Cu86": 3.18}, "bonded_neighbours_Å": {"Cu86": "O75 1.87, C148 1.89, Cu96 2.48", "O102": "H118 0.99, Cu94 1.85, Hf121 2.06", "Hf121": "O153 1.96, O102 2.06, 10 C at 2.48 to 2.57", "C148": "H151 1.09, H149 1.10, H150 1.10, Cu86 1.89"}, "bader_charges_e": {"Cu86": 0.4, "O102": -1.26, "Hf121": 2.37, "C148": -0.29, "sum over the atoms from the gas": 0.31}, "gap_eV": {"r²SCAN+rVV10": 1.16, "HSE06-D3(BJ)": 2.39}, "dipole_e_Å": 0.5, "other_bonds_since_the_reactants": "Cu86–Cu96 formed"}]}], "rates": {"about": "Rates are by transition-state theory, from each named method's energies on r²SCAN+rVV10's structures, with a value for each temperature. The spread is the range of the methods' logarithms. rev-vdW-DF2 and optB88-vdW are close kin, so their agreement shows little. Gases are ideal, with their translation, rigid rotation, symmetry number and spin. Calculated vibrations are r²SCAN+rVV10's harmonic ones, of the whole molecule and of the surface's light atoms that it engages. A small imaginary one counts as real, and any under 50 cm⁻¹ is raised to that. Estimated vibrations come from a rule of ours, which turns a gas's rigid motions into soft vibrations and is fitted to calculated ones, so their prefactors are only typical ones. On 919 calculated states, most of them outside that fit, it misses the free energy's thermal part by 12% on average (about 13-fold in a rate at 280 °C), and by far more with bulky ligands, so it's shifted to match a like calculated state where there is one. Every site is taken to cover 0.2 nm², to match the calculated one, to ignore its neighbours and to trap each molecule that strikes it while it's empty. Desorption follows from that by detailed balance. “At once” marks a constant over kT/h, about 10¹³ s⁻¹, where this theory fails and no spread is given. A reaction's rate is how fast an unreacted site is converted for good, if that were its only reaction. A product can fall back until its by-product leaves, or until a further step uses it up, which is assumed to take a second. Only the time that a site spends unreacted is counted, so a rate can exceed that step's. The rate includes the wait for a molecule, so it can't exceed the collisions, and methods that all reach that limit may still differ on the barrier. Tunnelling, other conformers and a weakly bound molecule's free gliding are left out, so the spread isn't the whole error. These are single steps on an ideal face, and not rates of growth.", "celsius": [150, 250, 350, 450], "gas_pressure_Pa": 10, "log10_collisions_with_a_site_per_second": [4.1, 4.1, 4.0, 4.0], "the_whole_molecule": {"vibrations": "calculated", "entropy_of_adsorption_J_per_mol_K_at_250_C_and_1_bar": -225, "desorption": {"log10_prefactor_per_second_at_250_C": 19.6, "arrhenius_activation_energy_eV_at_250_C": {"r²SCAN+rVV10": 1.13, "rev-vdW-DF2": 0.83, "optB88-vdW": 1.14, "HSE06-D3(BJ)": 1.23}, "log10_rate_constant_per_second": {"r²SCAN+rVV10": [6.2, 8.7, 10.5, 11.7], "rev-vdW-DF2": [9.6, 11.6, 12.8, "at once"], "optB88-vdW": [6.0, 8.6, 10.4, 11.6], "HSE06-D3(BJ)": [4.9, 7.7, 9.6, 10.9], "spread": [4.7, 3.9, 3.2, null]}}, "log10_share_of_sites_taken_if_it_did_not_react": {"r²SCAN+rVV10": [-2.0, -4.7, -6.4, -7.7], "rev-vdW-DF2": [-5.5, -7.5, -8.8, -9.7], "optB88-vdW": [-1.9, -4.6, -6.3, -7.6], "HSE06-D3(BJ)": [-0.8, -3.6, -5.6, -6.9], "spread": [4.7, 3.9, 3.2, 2.8]}}, "reactions": [{"equation": "O–H* + Hf(MeCp)₂Me(OMe) → O–Hf(MeCp)₂Me* + MeOH", "vibrations": "calculated", "over_its_transition_state_from_the_bound_molecule": {"log10_prefactor_per_second_at_250_C": 11.3, "arrhenius_activation_energy_eV_at_250_C": {"r²SCAN+rVV10": 0.49, "rev-vdW-DF2": 0.61, "optB88-vdW": 0.61, "HSE06-D3(BJ)": 0.6}, "log10_rate_constant_per_second": {"r²SCAN+rVV10": [5.4, 6.6, 7.3, 7.9], "rev-vdW-DF2": [4.1, 5.4, 6.4, 7.1], "optB88-vdW": [4.0, 5.4, 6.3, 7.0], "HSE06-D3(BJ)": [4.1, 5.5, 6.4, 7.1], "spread": [1.4, 1.2, 1.0, 0.9]}}, "log10_reverse_rate_constant_per_second": {"r²SCAN+rVV10": [9.5, 10.1, 10.4, 10.7], "rev-vdW-DF2": [10.6, 10.9, 11.2, 11.3], "optB88-vdW": [10.2, 10.6, 10.9, 11.1], "HSE06-D3(BJ)": [10.2, 10.6, 10.9, 11.1], "spread": [1.1, 0.8, 0.8, 0.6]}, "desorption_of_its_by_product": "at once", "log10_chance_that_a_colliding_molecule_reacts_before_it_leaves": {"r²SCAN+rVV10": [-0.8, -2.2, -3.1, -3.8], "rev-vdW-DF2": [-5.6, -6.1, -6.5, -6.7], "optB88-vdW": [-2.0, -3.2, -4.0, -4.6], "HSE06-D3(BJ)": [-0.8, -2.2, -3.1, -3.8], "spread": [4.8, 3.9, 3.4, 2.9]}, "log10_rate_per_site_per_second_if_it_were_the_only_reaction": {"r²SCAN+rVV10": [3.3, 1.9, 0.9, 0.2], "rev-vdW-DF2": [-1.5, -2.1, -2.4, -2.7], "optB88-vdW": [2.1, 0.8, 0.0, -0.6], "HSE06-D3(BJ)": [3.3, 1.9, 0.9, 0.2], "spread": [4.8, 4.0, 3.3, 2.9]}}, {"equation": "O–H* + Hf(MeCp)₂Me(OMe) → O–Hf(MeCp)₂(OMe)* + CH₄", "vibrations": "calculated and estimated", "over_its_transition_state_from_the_bound_molecule": {"log10_prefactor_per_second_at_250_C": 12.1, "log10_rate_constant_per_second": {"r²SCAN+rVV10": [3.1, 4.8, 6.0, 6.8], "rev-vdW-DF2": [1.4, 3.5, 4.8, 5.8], "optB88-vdW": [1.5, 3.5, 4.9, 5.9], "HSE06-D3(BJ)": [1.8, 3.8, 5.1, 6.1], "spread": [1.7, 1.3, 1.2, 1.0]}}, "log10_rate_per_site_per_second_if_it_were_the_only_reaction": {"r²SCAN+rVV10": [1.0, 0.1, -0.5, -0.9], "rev-vdW-DF2": [-4.1, -4.0, -4.0, -3.9], "optB88-vdW": [-0.4, -1.0, -1.4, -1.7], "HSE06-D3(BJ)": [1.0, 0.2, -0.4, -0.9], "spread": [5.1, 4.2, 3.6, 3.0]}}, {"equation": "Hf(MeCp)₂Me(OMe) → Hf(MeCp)₂(OMe)* + Me*", "note": "By r²SCAN+rVV10 at 350 °C its product mostly falls back, so its rate rests on the assumed further step, and would be higher if that is quicker.", "vibrations": "calculated and estimated", "over_its_transition_state_from_the_bound_molecule": {"log10_prefactor_per_second_at_250_C": 11.3, "log10_rate_constant_per_second": {"r²SCAN+rVV10": [-1.2, 1.2, 2.8, 4.0], "rev-vdW-DF2": [-2.9, -0.2, 1.6, 3.0], "optB88-vdW": [-2.8, -0.1, 1.7, 3.1], "HSE06-D3(BJ)": [-1.6, 0.9, 2.5, 3.7], "spread": [1.7, 1.4, 1.2, 1.0]}}, "log10_rate_per_site_per_second_if_it_were_the_only_reaction": {"r²SCAN+rVV10": [-3.2, -3.6, -5.5, -7.1], "rev-vdW-DF2": [-8.5, -7.7, -8.1, -9.3], "optB88-vdW": [-4.7, -4.7, -5.4, -7.0], "HSE06-D3(BJ)": [-2.4, -3.1, -5.2, -6.9], "spread": [6.1, 4.6, 2.9, 2.4]}}]}, "run_times": ["placing of the adsorbate's starts, by geometry alone: 10 s on 4 vCPUs (Intel Xeon).", "relaxations with a learned potential, and not DFT, 2 runs (156 atoms): 2 to 29 s each on one shared H100.", "anneals by molecular dynamics, and relaxations with a learned potential, and not DFT, 4 runs (150 to 156 atoms): 29 to 54 s each on one shared H100.", "search for poses with the learned potential PET-MAD-S 1.6.0 and D3 (156 atoms): 1,712 s on 16 vCPUs (Intel Xeon).", "r²SCAN+rVV10 relaxation, with the learned potential PET-MAD choosing the steps, 18 runs (120 to 156 atoms): 53 to 782 s each on 16 vCPUs (AMD EPYC, Intel Xeon).", "r²SCAN+rVV10 single point, with a search for lower electronic states, 23 runs (120 to 156 atoms): 114 to 1,289 s each on 16 vCPUs (AMD EPYC, Intel Xeon).", "r²SCAN+rVV10 relaxation of a molecule in the DFT code, with the learned potential PET-MAD choosing the steps (36 atoms): 74 s on 16 vCPUs (AMD EPYC).", "r²SCAN+rVV10 single point of a molecule in the DFT code, with a search for lower electronic states (36 atoms): 57 s on 16 vCPUs (AMD EPYC).", "search for the step's paths with the learned potential PET-MAD and D3(BJ), 3 runs (156 atoms): 3,486 to 3,987 s each on 32 vCPUs (AMD EPYC, Intel Xeon).", "first guesses at the step's saddles with the learned potential PET-MAD and D3(BJ), 3 runs (156 atoms): 481 to 817 s each on 16 vCPUs (AMD EPYC).", "searches for saddles and their ends with a learned potential, and not DFT, 9 runs (156 atoms): 30 to 227 s each on one shared H100.", "turning groups about their bonds, with no energies, 3 runs: 2 to 3 s each on 4 vCPUs (Intel Xeon).", "checks of the proposed structures with the learned potential PET-MAD and D3(BJ), 3 runs (156 atoms): 186 to 385 s each on 8 vCPUs (AMD EPYC, Intel Xeon).", "r²SCAN+rVV10 search for saddles and their ends in the DFT code, with the learned potential PET-MAD choosing the steps, 3 runs (156 atoms): 6,356 to 8,895 s each on 32 vCPUs (Intel Xeon).", "r²SCAN+rVV10 relaxation of a molecule in the DFT code, with the learned potential PET-MAD choosing the steps, 2 runs (5 to 6 atoms): 19 to 29 s each on 8 vCPUs (Intel Xeon).", "r²SCAN+rVV10 single point of a molecule in the DFT code, with a search for lower electronic states, 2 runs (5 to 6 atoms): 23 to 33 s each on 8 vCPUs (Intel Xeon).", "rev-vdW-DF2 single point of a molecule in the DFT code, with a search for lower electronic states (36 atoms): 27 s on 16 vCPUs (AMD EPYC).", "optB88-vdW single point of a molecule in the DFT code, with a search for lower electronic states (36 atoms): 40 s on 16 vCPUs (Intel Xeon).", "HSE06-D3(BJ) single point of a molecule in the DFT code, with a search for lower electronic states (36 atoms): 16 s on one H200.", "rev-vdW-DF2 single point of a molecule in the DFT code, with a search for lower electronic states, 2 runs (5 to 6 atoms): 10 to 35 s each on 8 vCPUs (AMD EPYC, Intel Xeon).", "optB88-vdW single point of a molecule in the DFT code, with a search for lower electronic states, 2 runs (5 to 6 atoms): 11 to 40 s each on 8 vCPUs (AMD EPYC, Intel Xeon).", "HSE06-D3(BJ) single point of a molecule in the DFT code, with a search for lower electronic states, 2 runs (5 to 6 atoms): 11 to 47 s each on 8 vCPUs (AMD EPYC, Intel Xeon).", "rev-vdW-DF2 single point, with a search for lower electronic states, 2 runs (120 to 156 atoms): 57 to 108 s each on 16 vCPUs (AMD EPYC, Intel Xeon).", "optB88-vdW single point, with a search for lower electronic states, 2 runs (120 to 156 atoms): 74 to 157 s each on 16 vCPUs (AMD EPYC, Intel Xeon).", "HSE06-D3(BJ) single point, with a search for lower electronic states (120 atoms): 23 s on one H200.", "rev-vdW-DF2 single points on 4 structures in the DFT code, with a search for lower electronic states, 2 runs (156 atoms): 353 to 1,165 s each on 16 vCPUs (AMD EPYC, Intel Xeon).", "optB88-vdW single points on 4 structures in the DFT code, with a search for lower electronic states, 2 runs (156 atoms): 332 to 389 s each on 16 vCPUs (AMD EPYC).", "HSE06-D3(BJ) single points on 4 structures in the DFT code, with a search for lower electronic states, 2 runs (156 atoms): 3,194 to 3,292 s each on 16 vCPUs (AMD EPYC).", "rev-vdW-DF2 single points on 3 structures in the DFT code, with a search for lower electronic states (156 atoms): 1,005 s on 16 vCPUs (Intel Xeon).", "optB88-vdW single points on 3 structures in the DFT code, with a search for lower electronic states (156 atoms): 311 s on 16 vCPUs (AMD EPYC).", "HSE06-D3(BJ) single points on 3 structures in the DFT code, with a search for lower electronic states (156 atoms): 4,444 s on 16 vCPUs (Intel Xeon).", "r²SCAN+rVV10 force constants by finite differences in the DFT code, 29 runs (36 to 156 atoms): 234 to 3,419 s each on 16 vCPUs (AMD EPYC, Intel Xeon).", "HSE06-D3(BJ) single point, with a search for lower electronic states (156 atoms): 2,473 s on 16 vCPUs (Intel Xeon).", "r²SCAN+rVV10 force constants by finite differences in the DFT code (6 atoms): 87 s on 8 vCPUs (AMD EPYC)."]}